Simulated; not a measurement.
{"formula": "BaB2Se4", "space_group": "Cc", "property": "point defect", "of": {"defect": "B vacancy", "site": ["B", "4a", 0.3109, 0.1352, 0.588]}, "method": {"name": "r²SCAN+rVV10 supercell at one k-point, searched from several starting structures in PBEsol, corrected for its size, and set against HSE06's band edges", "program": "VASP 6.6.1, with our DFT code for the band edges and the permittivity, and pydefect 0.10.1 for the correction", "known_error": "This sort of defect wasn't checked systematically, but donors' levels deeper than 0.1 eV were 0.4 eV from measured ones on average, and anion vacancies' 0.6 eV, and localised holes were up to 0.8 eV too deep; formation energies were 0.5 eV off for Schottky and Frenkel pairs, nearly all in halides, and a like calculation of neutral oxygen vacancies was 0.8 eV off."}, "notes": ["Charges from +3 to −3 were calculated, in a supercell of 56 atoms whose images lie 11.7 Å apart. There, at one mean-value k-point, away from Γ, VASP relaxed 41 defect structures with PBEsol, and then, with r²SCAN+rVV10, the best at each charge that the defect held. A relaxation stops, often at its first step in the second functional, once it is predicted to gain under 4 meV more in the first or 8 meV in the second, and that gain is counted. One that runs out of steps may have up to 50 meV left. The size correction (after Kumagai and Oba) uses a static permittivity of 9.0 to 10.7 by axis. Of two sites it is on the one that is lowest at a charge of −3, by 0.38 eV in PBEsol. Its other charges were started only there, and on another site its levels may differ.", "At a charge of −1 or above, the vacancy's holes can bond the anions around it in many ways. So further starting structures brought those anions together, or moved one towards the empty site. The most promising new structures, if any, were also relaxed in r²SCAN+rVV10, and count where it finds them clearly lower. A still lower one isn't ruled out.", "The remaining notes are on the crystal's structure and ground state.", "The gap in r²SCAN+rVV10 is typically 20 to 30% too narrow, by our tests."], "caution": "Some of these results are doubtful; see the notes after them.", "structure": {"cell": {"a": 6.927, "b": 16.517, "c": 6.38, "beta": 112.34}, "sites": [["Ba", "4a", 0, 0.1556, 0], ["B", "4a", 0.0821, 0.4798, 0.9101], ["B", "4a", 0.3109, 0.1352, 0.588], ["Se", "4a", 0.105, 0.2191, 0.5301], ["Se", "4a", 0.2712, 0.4854, 0.7311], ["Se", "4a", 0.3088, 0.0475, 0.7906], ["Se", "4a", 0.4904, 0.1399, 0.4133]], "relaxed_in": "r²SCAN+rVV10", "starting_structure": "a guess, made by putting other elements into another crystal's structure, and relaxing or resizing it with learned potentials"}, "values": {"host_band_gap_eV": 2.92, "stable_charges": null, "transition_levels": [{"charges": "0/-1", "above_valence_band_eV": null, "below_conduction_band_eV": null}, {"charges": "-1/-2", "above_valence_band_eV": null, "below_conduction_band_eV": null}, {"charges": "-2/-3", "above_valence_band_eV": 2.43, "below_conduction_band_eV": 0.49, "kind": "hole localised at the defect"}], "formation_energy_with_fermi_level_at_valence_band_top_eV": {"+1": 0.25, "0": null, "-1": 2.19, "-2": 4.08, "-3": 6.51}, "formation_energy_with_fermi_level_in_mid_gap_eV": 0.73, "growth_for_these_energies": {"favours_the_defect": "most", "chemical_potentials_from_elements_at_0_K_eV": {"B": -0.39}, "in_equilibrium_with": ["solid Ba₂B₄Se₁₃ from the Materials Project", "solid Ba₇B₄Se₁₃ from the Materials Project"]}, "opposite_growth": {"chemical_potentials_from_elements_at_0_K_eV": {"B": -0.3}, "in_equilibrium_with": ["solid BSe from our own calculations", "solid Ba₇B₄Se₁₃ from the Materials Project"], "adds_to_formation_energy_eV": 0.08}, "unpaired_electrons": {"-1": 0, "-2": 1, "-3": 0}, "capture_of_a_carrier": {"charge_before": -2, "captures": "electron", "zero_phonon_line_eV": 0.49, "relaxation_energy_eV": 0.7, "mean_phonon_energy_meV": 27, "huang_rhys_factor": null, "classical_barrier_to_nonradiative_capture_eV": 0.02, "emission_peak_if_radiative_eV": null, "emission_width_at_300_K_eV": null}}, "ground_state": {"method": "r²SCAN+rVV10", "program": "our DFT code", "energy_above_hull_meV_per_atom": 0, "magnetic_order": "none"}, "notes_on_the_results": {"notes": ["Aligned by the mean electrostatic potential, HSE06's valence-band top lies 0.29 eV below r²SCAN+rVV10's, and its conduction-band bottom 0.24 eV above r²SCAN+rVV10's, whose gap is 2.39 eV with the supercell's settings. Unless it is said below, a deep level stays put while those edges move, so its depth changes by that edge's shift.", "The level (0/−1) isn't settled: at a charge of 0, its hole might trap itself in so polar a crystal, and no distortion that would trap it was calculated. Whatever that state's energy, the charges +1 and −1 cross 0.97 eV above the valence-band top and 1.95 eV below the conduction-band bottom, so the acceptor level is at least that deep. The level (−1/−2) isn't settled, since if the localised hole comes out too deep, it comes out too near the valence band. The crossing (−1/−3) doesn't depend on that, and lies 2.16 eV above the valence-band top. At the level (−2/−3) the hole is localised on a pair of Se that were 3.63 Å apart. Its energy is taken from the orbital that it empties, in the distorted cell with that orbital filled, since r²SCAN would spread it out, and moves with the valence-band top from r²SCAN to HSE06.", "At a charge of −3, one Se atom nearby moves 1.0 Å away from the site, and then has 1 B at 2.07 Å. At a charge of −1, one Se atom nearby moves 1.0 Å away from the site, and then has 1 B at 2.07 Å, while 2 other Se atoms move 0.5 to 0.6 Å towards the site, and two Se have formed a bond of 2.41 Å. At a charge of +1, one Se atom nearby moves 1.4 Å away from the site, and then has 1 B at 2.09 Å and 1 Se at 2.40 Å, and 4 atoms have between them formed 2 Se–Se bonds of 2.41 Å. At a charge of −2 the defect has the localised hole. It is shared by two Se, which close from 3.63 to 3.05 Å and hold 40% and 37% of its orbital.", "At a charge of −2 the defect can capture an electron from the conduction-band bottom, which frees 0.49 eV. The atoms then move, by 8.9 amu^½ Å in mass-weighted distance, and give 0.70 eV to phonons, which is more than that, so it gives off no light. Of that relaxation, 0.20 eV is the correction for the cell's size, mostly for the ions' polarisation beyond it. The motion and its forces are only those within the cell. By the forces that set off that motion, the phonons' mean energy is 27 meV, and so the Huang–Rhys factor is 25. The two states' parabolas cross 0.02 eV up, which is the classical barrier to capture without light. Any error in HSE06's gap passes into these energies. Stiff modes rule the phonons' mean energy, and far softer ones the atoms' motion, so that Huang–Rhys factor can't be trusted. In our tests in GaN, this method's emission peaks were 0.15 to 0.9 eV too low.", "These further numbers aren't settled. A state at a charge of 0 isn't counted, since this method can't put a further, loosely held hole on the same footing as the trapped first one. If it is counted, then by r²SCAN+rVV10's own states, at +3, +2, +1, 0, −1, −2 and −3, without the trapped one, (+1/0) lies 0.96 eV above the valence-band top, and (0/−1) lies 0.99 eV above the valence-band top.", "Whether a charge more positive than 0 is stable isn't known, since that turns on an energy that this method can't give.", "These numbers aren't settled, and are only for information. The charges that came out stable are +1, −1, −2 and −3. With the Fermi level at the valence-band top, the formation energy came out at 2.02 eV or less at a charge of 0. A bound isn't a run's energy, but that of the next charge with a weakly bound carrier added. Counted from the valence-band top, the runs put the level (+1/−1) at 0.97 eV and the level (−1/−2) at 1.88 eV.", "With the Fermi level less than 0.89 eV below the conduction-band bottom its energy is below zero, so it would form until it had pushed the Fermi level back.", "The size correction reaches 1.5 eV, so the energy at a charge of −3 is less sure. The charge −2 is stable by only 0.28 eV, which is within this method's error, so it may not be stable at all. Only the nearest neighbours are listed, so longer bonds may be left out. HSE06 often makes so wide a gap too narrow, by a few tenths of an eV or, in the widest, by over 2 eV, so levels may lie further from one edge or both than is given, and one just inside the true gap may be missed. The edges' error also passes into the formation energies of charged states, and of those with a shallow or localised carrier."]}, "run_times": {"this_property": ["Our DFT code, r²SCAN single point, 2 runs (14 atoms): 16 s (32 k-points) and 33 s (120 k-points) on 4 vCPUs (AMD EPYC).", "Our DFT code, r²SCAN single point with band energies (14 atoms, 32 k-points, bands at 80 k-points): 21 s on 16 vCPUs (AMD EPYC).", "Our DFT code, r²SCAN single point with band energies, 2 runs (14 atoms, 32 k-points): 22 s (bands at 15 k-points) and 26 s (bands at 25 k-points) on 4 vCPUs (AMD EPYC).", "Our DFT code, HSE06 single point with band energies (14 atoms, 32 k-points, bands at 3 k-points): 2.9 min on 16 vCPUs (AMD EPYC).", "Our DFT code, r²SCAN single point with band energies (14 atoms, 60 k-points, bands at 4 k-points): 22 s on 4 vCPUs (AMD EPYC).", "Our DFT code, r²SCAN DFPT Γ-point phonons, permittivity and Born charges with their ground state (14 atoms, 48 k-points, further k-points of its own for the field's response): 75 s on 16 vCPUs (AMD EPYC).", "pydefect, finite-size charge corrections, 51 runs: 2 to 3 s each on 4 vCPUs, summing to 2.0 min.", "Its runs, timed or not, include those on the perfect crystal, and any on an element, but not those behind its hull of competing phases."]}}